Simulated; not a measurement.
{"formula": "YAuSn", "space_group": "F-43m", "property": "surface energy and band edges", "of": {"face": "(3 1 1)", "terminations": ["half a plane of Au, with Sn at 0.50 Å beneath it as cut", "half a plane of Au, with Y at 0.50 Å beneath it as cut"]}, "method": {"name": "r²SCAN on a slab, with HSE06 for the band edges that are marked so", "program": "dft", "known_error": "In our tests on ten faces, ionisation energies were on average 0.4 eV off in HSE06 and 0.8 in r²SCAN, and up to 1.1 and 1.7 too low (MgO), and seven faces' affinities 0.3 and 0.4 eV off on average, and up to 0.9 and 1.2; the surface energy is untested."}, "notes": ["The band edges given are the crystal's own.", "The surface stress is rough: in our test on one face of a metal, it went from 0.8 to 1.9 N/m with the mesh and the thickness.", "The cut leaves half of one plane on each side, and a face that ends in a whole plane can have very different values.", "The cut breaks 13.4 Y–Sn (3.35 Å), 8.1 Au–Sn (2.90 Å) and 8.1 Y–Au (2.90 Å) bonds per nm², for the two new faces together.", "The slab's two sides differ, so its energy and stress are their means, and any pair of numbers is in the order of the terminations.", "The slab is bare and stoichiometric. A learned potential (PET-OMat) chose its cut and starting positions, from which r²SCAN relaxed it, with its middle held. A reconstruction may have been missed.", "The remaining notes are on the crystal's structure and ground state.", "In an intermetallic compound, boride, carbide or silicide of a transition metal, the gap in r²SCAN can be too wide as well as too narrow.", "With spin–orbit coupling a gap in r²SCAN is usually too narrow, so it needn't be nearer the real one than the gap without."], "caution": "Some of these results are doubtful; see the notes after them.", "values": {"mean_surface_energy_J_per_m2": 1.42, "ionisation_energy_eV": [4.02, 2.98], "electron_affinity_eV": [3.9, 2.86], "ionisation_energy_hse06_eV": [3.91, 3.06], "electron_affinity_hse06_eV": [3.72, 2.87], "work_function_eV": [4.11, 3.07], "mean_tensile_surface_stress_averaged_over_directions_N_per_m": 0.4, "outer_atoms_move_out_from_slab_middle_A": [{"Au": -0.43}, {"Au": -0.26}]}, "structure": {"cell": {"a": 6.697}, "sites": [["Y", "4a", 0, 0, 0], ["Au", "4c", 0.25, 0.25, 0.25], ["Sn", "4b", 0.5, 0.5, 0.5]], "relaxed_in": "r²SCAN", "starting_structure": "a calculated one from the Alexandria database", "slab": {"atoms": 66, "thickness_A": 22.2, "surface_cell": {"a": 8.2, "b": 9.47, "gamma": 73.2}}}, "ground_state": {"method": "r²SCAN", "program": "dft", "energy_above_hull_meV_per_atom": 0, "magnetic_order": "none"}, "notes_on_the_results": {"notes": ["The slab has no gap, because its faces have states of their own or charge passes between them. Moments or a larger reconstruction could open a gap and lower the energy.", "HSE06 was run on a mesh that is coarse for a slab with no gap, so its band edges are less sure.", "The values leave out spin–orbit coupling, which takes the crystal's gap from 0.13 to 0.00 eV, and can move both band edges. If it inverts the bands, the real face may have states that cross the gap.", "Another cut of this face, which the learned potential puts about as low or lower, wasn't calculated to the end or failed a check.", "The remaining notes are on the crystal's structure and ground state.", "Spin–orbit coupling takes the ground state's density of states at the Fermi level from 0.00 to 0.03 per eV per atom."]}, "run_times": {"this_property": ["The learned potential PET-OMat, first guess at the structure, which DFT may not use (3 atoms): 7 s on 4 vCPUs (AMD EPYC).", "The learned potential PET-OMat, screening and relaxations of candidate slabs, 4 runs (at most 128 atoms): from 31 s (1 face) to 2.4 min (8 faces) on 16 vCPUs (AMD EPYC), summing to 4.3 min.", "r²SCAN single point, 13 runs: from 14 s (3 atoms, 324 k-points) to 2.2 min (3 atoms, 3,024 k-points) on 4 vCPUs (Intel Xeon), summing to 12 min.", "r²SCAN single point, 14 runs: from 23 s (18 atoms, 144 k-points, cell with vacuum) to 8.5 min (66 atoms, 42 k-points, cell with vacuum) on 16 vCPUs (Intel Xeon), summing to 37 min.", "r²SCAN relaxation in a fixed cell, 8 runs (cell with vacuum): from 19 s (42 atoms, 16 k-points, 2 steps) to 5.1 min (48 atoms, 20 k-points, 4 steps) on 16 vCPUs, summing to 15 min.", "r²SCAN single point with band energies (42 atoms, 25 k-points, bands at 16 k-points, cell with vacuum): 62 s on 16 vCPUs (Intel Xeon).", "r²SCAN single point with band energies (3 atoms, 6×6×6 k-mesh, bands at 1 k-point): 6 s on 4 vCPUs (Intel Xeon).", "HSE06 single point, 4 runs: from 9 s (3 atoms, 6×6×6 k-mesh) to 14 min (48 atoms, 9 k-points, cell with vacuum) on 16 vCPUs, summing to 18 min.", "Together these used 21 vCPU-hours.", "These runs were for 6 cuts of its faces together."]}}